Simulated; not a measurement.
{"formula": "LaBi3O4I4", "space_group": "Amm2", "property": "band gap", "method": {"name": "HSE06, without phonons or spin–orbit coupling, but for the values that name the coupling", "program": "dft", "known_error": "In our tests on 56 compounds of Tl, Pb or Bi, HSE06 without spin–orbit coupling missed the measured gap by 0.5 eV on average, and was usually too wide."}, "notes": ["The change that spin–orbit coupling makes to the gap is from HSE06 made self-consistent with it.", "In our tests on 16 gaps under 4 eV, HSE06 with the coupling was 0.2 eV narrower than measured on average, and it can be 1 eV narrower in an ionic crystal.", "Coordinates of k are in the reciprocal axes of the conventional cell."], "structure": {"cell": {"a": 4.035, "b": 8.05, "c": 18.473}, "sites": [["La", "2a", 0, 0, 0], ["Bi", "2a", 0, 0, 0.4934], ["Bi", "4e", 0.5, 0.2505, 0.3654], ["O", "2b", 0.5, 0, 0.431], ["O", "2b", 0.5, 0, 0.9304], ["O", "4d", 0, 0.2418, 0.4301], ["I", "2a", 0, 0, 0.2657], ["I", "2a", 0, 0, 0.7665], ["I", "4e", 0.5, 0.2491, 0.098]], "relaxed_in": "r²SCAN+rVV10", "starting_structure": "a calculated one, made by putting other elements into a structure from the Materials Project or the Crystallography Open Database and relaxing it with the learned potential PET-OMat"}, "values": {"band_gap_eV": 2.47, "gap_type": "indirect, but nearly direct", "valence_top_at": "zone-boundary point k = (0.5, 0, 0)", "conduction_bottom_at": "zone-boundary point k = (0, 0, 1)", "least_direct_gap_eV": 2.48, "least_direct_gap_at": "zone-boundary point k = (0, 0, 1)", "band_gap_with_spin_orbit_eV": 1.92, "gap_type_with_spin_orbit": "direct, or nearly so", "least_direct_gap_with_spin_orbit_eV": 1.92}, "ground_state": {"method": "r²SCAN+rVV10", "program": "dft", "energy_above_hull_meV_per_atom": 5, "band_gap_eV": 2.04, "band_gap_with_spin_orbit_eV": 1.53, "magnetic_order": "none"}, "run_times": {"this_property": ["HSE06 single point with band energies, 2 runs (12 atoms): 21 s (12 k-points, bands at 3 k-points) and 27 s (32 k-points, bands at 2 k-points) on 16 vCPUs (Intel Xeon).", "HSE06+SOC single point with band energies (12 atoms, 12 k-points, bands at 3 k-points): 2.5 min on 16 vCPUs (Intel Xeon).", "Together these used 53 vCPU-minutes."]}}